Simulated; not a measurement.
{"formula": "BaP2O6", "space_group": "P2_12_12_1", "property": "refractive index and optical absorption", "method": {"name": "r²SCAN by independent particles, moved to HSE06's gap, without excitons, local fields, phonons or spin–orbit coupling", "program": "dft", "known_error": "In our tests on 54 crystals with direct gaps over 1.2 eV, it missed the refractive index measured below the gap by 3% on average, while Abbe numbers were about a quarter too high, and absorption near the edge was often only half the measured."}, "notes": ["The onsets share the error of HSE06's gap. In our tests on 19 crystals other than halides to which it gave over 6 eV, HSE06 missed the measured gap, mostly an edge of absorption, by 0.65 eV on average, and was usually too narrow.", "The remaining notes are on the crystal's structure and ground state.", "The gap in r²SCAN is typically 20 to 30% too narrow, by our tests."], "values": {"refractive_index_at_long_wavelengths": 1.63, "electronic_permittivity": 2.66, "refractive_index_at_589_nm": 1.64, "refractive_index_at_589_nm_by_polarisation": {"along a": 1.62, "along b": 1.64, "along c": 1.66}, "birefringence_at_long_wavelengths": 0.033, "birefringence_at_589_nm": 0.035, "abbe_number": 79, "onset_of_direct_absorption_at_1_per_μm_eV": 8.28, "onset_above_band_gap_eV": 0.89, "onset_of_direct_absorption_at_10_per_μm_eV": 9.01, "direct_absorption_at_589_nm_per_μm": 0, "efficiency_of_an_ideal_solar_cell_0.5_μm_thick_by_direct_absorption_percent": 0.0}, "measured": ["Measured on Ba(PO3)2 (amorphous): refractive index 1.5899 (at 546.1 nm).", "Measured on Ba(PO3)2 (amorphous): refractive index 1.5899 (at 546.06 nm, melt-quenched glass).", "Measured on Ba(PO3)2 (amorphous): refractive index 1.585 (at 589.3 nm, melt-quenched metaphosphate glass, nominal composition).", "Measured on Ba(PO3)2 (amorphous): refractive index 1.585 (at 589.3 nm, melt-quenched glass, nominal batch composition)."], "structure": {"cell": {"a": 4.511, "b": 8.35, "c": 13.434}, "sites": [["Ba", "4a", 0.0107, 0.0554, 0.124], ["P", "4a", 0.0368, 0.3234, 0.6536], ["P", "4a", 0.0412, 0.9711, 0.3952], ["O", "4a", -0.0003, 0.868, 0.7402], ["O", "4a", 0.0249, 0.882, 0.2994], ["O", "4a", 0.0309, 0.66, 0.8829], ["O", "4a", 0.0384, 0.3814, 0.0127], ["O", "4a", 0.1319, 0.6391, 0.1155], ["O", "4a", 0.1342, 0.9558, 0.9154]], "relaxed_in": "r²SCAN", "starting_structure": "a measured one from the Crystallography Open Database"}, "ground_state": {"method": "r²SCAN", "program": "dft", "energy_above_hull_meV_per_atom": 0, "magnetic_order": "none"}, "notes_on_the_results": {"notes": ["Every transition is moved up by 1.15 eV, which makes the least direct gap 7.39 eV, as in HSE06. That is also its band gap.", "The transition across r²SCAN's least direct gap, at Γ, is forbidden or nearly so: its Kane energy 2|p|²/m is under 0.01 eV. The first transition at that point whose mean Kane energy is 1 eV or more lies 1.22 eV higher.", "Direct absorption that is under 1 per μm, but can still matter in a thick piece, begins at the least direct gap of 7.39 eV.", "Some polarisation reaches 1 per μm at 7.97 eV, and at 8.51 eV all of them do, a spread of 0.53 eV. By axis, it is first reached at 8.51 eV along a, 7.97 eV along b and 8.23 eV along c.", "Up to 14 eV, the mean ε₂, smoothed, has a peak of 3.2 at 10.6 eV."]}, "run_times": {"this_property": ["HSE06 single point (36 atoms, 18 k-points): 35 s on 16 vCPUs (AMD EPYC).", "r²SCAN single point with independent-particle optics, 2 runs (36 atoms, 36 k-points): 79 s (1 k-point for the optics, 94 empty bands) and 20 min (136 empty bands) on 4 vCPUs (AMD EPYC).", "Together these used 96 vCPU-minutes."]}}